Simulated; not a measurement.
{"material": "NiB on AlN(10-10)", "family": "contacts to nitride semiconductors", "design": {"semiconductor": "AlN", "face": "(10-10)", "contact": "NiB"}, "name": "NiB on AlN(10-10)", "semiconductor": "AlN", "semiconductor_face": "(10-10)", "contact": "NiB", "contact_structure": "relaxed from COD 9008947", "contact_space_group": "Cmcm", "spin": "none, so any magnetic order is left out", "terminating_element": null, "segregated_element": null, "method": "Periodic cells of alternating semiconductor and contact, each with two interfaces and its own orientation of the contact, which takes the strain. The learned potential PET-MAD chose each cell's endings and arrangement. Our DFT code then relaxed all but the semiconductor's middle in r²SCAN (PAW, 480 eV). A barrier joins r²SCAN's Fermi level to the bulk's HSE06 band edges through the electrostatic potential in that middle, with spin–orbit coupling in the valence edge. It and the interface energy are means of the cell's two interfaces. The interface energy is against the bulk semiconductor and the strained contact, whose strain energy is the learned potential's, at the chemical potentials given, which are in the middle of any range that is left free, and against the pure element for any added atoms. That with no reservoir has each cell at the potentials that favour it least, of those that the two crystals allow. A relaxation has settled once its forces are under 0.12 eV/Å and the next step promises under 0.03 eV, or once they are under 0.35 eV/Å and two steps have gained under 0.03 eV.", "check_against_measurements": {"summary": "This method failed its comparison with measurements on such contacts. Against published electron barriers of 13 contacts on GaN and AlN, it was 1.16 eV off (root mean square), though studies of n-type and p-type layers differ by more than that among themselves. Within one study, the difference between two contacts was 1.00 eV off, which is worse than the 0.42 eV of predicting none. AlGaN₂, BN, most compounds and interface energies are unchecked. That comparison came before the search was made to favour stoichiometric faces, and a rerun of most of its cases was still worse than predicting none. The calculated gaps of GaN and AlN are 3.15 and 5.61 eV, against a measured 3.43 (Liu et al., MRS Proceedings) and 6.02 (Physical Review B 82, 075208, 2010). So these values are this method's, and aren't known to be a real contact's.", "properties": {}}, "notes": ["every interface is clean and at 0 K; the search lets the outer 3 to 4 Å of each crystal mix, which for a reactive metal can take up most or all of the contact, as that may be only 11 Å thick", "the search is short and can miss the lowest arrangement, and the barriers have no image lowering or band bending", "the k-mesh is shifted to leave out the zone's centre, so states at a band's very edge aren't sampled; a negative barrier means that the Fermi level lies in the band, and its size is rough", "VASP supplied the band edges' small steps from the k-mesh to the true extrema, and the spin–orbit shift", "in choosing the cells, any more or less N than a stoichiometric face has was priced at whichever end of the semiconductor's range of chemical potentials favours it least"], "electron_barrier_eV": 2.62, "hole_barrier_eV": 2.98, "hse06_band_gap_eV": 5.61, "interface_energy_J_per_m2": 1.85, "interface_energy_with_no_reservoir_J_per_m2": 1.91, "values_are": "means over the cells", "cells_without_a_result": 0, "barrier_standard_error_eV": 0.16, "barrier_standard_error_is": "from the 0.27 eV by which such a contact's cells usually scatter", "chemical_potentials_against_the_elements_eV": {"Al": -1.63, "N": -1.63, "Ni": -0.25, "B": -0.25}, "cells": [{"contact_face": "(111)", "contact_strains_percent": [2.5, -4.6], "area_angstrom2": 30.9, "formula": "Al36B29N36Ni28", "electron_barrier_eV": 2.51, "hole_barrier_eV": 3.1, "interface_energy_J_per_m2": 1.63, "k_mesh": [6, 4, 1], "largest_force_eV_per_angstrom": 0.117, "relaxation_settled": true, "thickest_mixed_layer_angstrom": 0.0, "contact_atoms": 57, "contact_atoms_over_3.6_angstrom_from_the_semiconductors": 40, "structure_from_the_learned_potential": {"lattice_angstrom": [[0.0, 4.974, 0.0], [-6.212, 0.0, 0.0], [-2.488, -1.849, 39.29]], "species": ["B", "B", "Ni", "Ni", "Ni", "Ni", "B", "B", "B", "Ni", "Ni", "B", "Ni", "Ni", "B", "B", "Al", "Al", "N", "N", "N", "N", "Al", "Al", "Al", "Al", "N", "N", "N", "N", "Al", "Al", "Al", "N", "Al", "N", "Al", "N", "Al", "N", "Al", "N", "Al", "N", "Al", "N", "Al", "N", "Al", "N", "Al", "N", "Al", "N", "Al", "N", "Al", "N", "Al", "N", "Al", "N", "Al", "N", "Al", "N", "Al", "N", "Al", "N", "Al", "N", "Al", "Al", "N", "N", "N", "N", "Al", "Al", "Al", "Al", "N", "N", "N", "N", "Al", "Al", "B", "B", "B", "Ni", "Ni", "B", "Ni", "B", "Ni", "B", "B", "Ni", "Ni", "Ni", "Ni", "B", "B", "B", "B", "Ni", "Ni", "Ni", "Ni", "B", "B", "B", "B", "Ni", "Ni", "Ni", "Ni", "B", "B", "B", "B", "Ni", "Ni", "Ni", "Ni", "B", "B"], "cartesian_positions_angstrom": [[-5.201, 3.875, -15.881], [-2.102, 1.4, -15.849], [-0.857, 3.084, -15.813], [-3.985, 0.57, -15.698], [-3.32, 3.056, -15.387], [-0.246, 0.551, -15.294], [-5.215, 2.202, -15.139], [-2.135, 4.736, -15.087], [-0.245, 2.054, -13.833], [-5.103, 3.826, -13.759], [-2.161, 1.358, -13.694], [-3.286, 4.62, -13.646], [-1.46, 3.715, -13.508], [-4.586, 1.374, -13.315], [-3.233, 2.929, -12.64], [-6.126, 2.79, -12.387], [-6.176, 5.016, -11.338], [-3.104, 0.058, -11.331], [-3.141, 3.126, -11.15], [-6.209, 3.113, -11.003], [-1.539, 0.608, -10.41], [-4.647, 0.598, -10.355], [-1.595, 2.483, -10.27], [-4.636, 2.47, -10.223], [-1.551, 4.979, -8.546], [-4.656, 4.972, -8.517], [-1.568, 3.082, -8.515], [-4.652, 3.08, -8.482], [-0.004, 0.597, -7.65], [-3.099, 0.598, -7.647], [-0.008, 2.494, -7.606], [-3.103, 2.493, -7.589], [-0.001, 0.014, -5.826], [-0.002, 3.089, -5.833], [-3.104, 0.014, -5.824], [-3.105, 3.09, -5.823], [-1.553, 2.501, -4.931], [-1.553, 0.602, -4.931], [-4.659, 2.501, -4.931], [-4.659, 0.602, -4.931], [-4.659, 0.014, -3.138], [-4.659, 3.089, -3.138], [-1.553, 0.014, -3.138], [-1.553, 3.089, -3.138], [0.0, 2.501, -2.242], [0.0, 0.602, -2.242], [-3.106, 2.501, -2.242], [-3.106, 0.602, -2.242], [-3.106, 0.014, -0.448], [-3.106, 3.089, -0.448], [0.0, 0.014, -0.448], [0.0, 3.089, -0.448], [-4.659, 2.501, 0.448], [-4.659, 0.602, 0.448], [-1.553, 2.501, 0.448], [-1.553, 0.602, 0.448], [-1.553, 0.014, 2.242], [-1.553, 3.089, 2.242], [-4.659, 0.014, 2.242], [-4.659, 3.089, 2.242], [-3.106, 2.501, 3.138], [-3.106, 0.602, 3.138], [0.0, 2.501, 3.138], [0.0, 0.602, 3.138], [0.0, 0.014, 4.931], [0.0, 3.089, 4.931], [-3.106, 0.014, 4.931], [-3.106, 3.089, 4.931], [-1.554, 2.501, 5.817], [-1.554, 0.604, 5.829], [-4.658, 2.502, 5.824], [-4.658, 0.602, 5.841], [-1.555, 4.981, 7.598], [-4.656, 4.982, 7.618], [-1.555, 3.087, 7.628], [-4.655, 3.083, 7.644], [-0.012, 0.598, 8.511], [-3.093, 0.595, 8.529], [-0.007, 2.494, 8.508], [-3.097, 2.494, 8.524], [-0.033, 4.971, 10.267], [-3.072, 4.968, 10.29], [-0.015, 3.089, 10.328], [-3.09, 3.08, 10.359], [-4.67, 0.611, 11.096], [-1.542, 0.62, 11.225], [-4.674, 2.526, 11.247], [-1.542, 2.532, 11.302], [-4.639, 4.913, 12.361], [-1.519, 0.695, 12.739], [-4.631, 3.441, 13.212], [-0.336, 2.496, 13.596], [-3.313, 0.12, 13.775], [-1.502, 4.192, 13.822], [-2.717, 2.514, 13.818], [-4.622, 1.777, 13.842], [-5.891, 0.056, 13.932], [-5.782, 1.594, 15.325], [-2.619, 4.034, 15.336], [-4.559, 3.273, 15.459], [-1.478, 0.763, 15.574], [-0.804, 3.227, 15.975], [-3.942, 0.741, 16.047], [-2.703, 2.413, 16.06], [-5.819, 4.927, 16.09], [-3.927, 2.344, 17.365], [-0.822, 4.822, 17.384], [-5.819, 1.543, 17.532], [-2.701, 4.007, 17.539], [-5.167, 3.963, 17.936], [-2.067, 1.469, 17.97], [-0.846, 3.162, 18.11], [-3.959, 0.678, 18.12], [-2.068, 3.052, 19.392], [-5.174, 0.565, 19.392], [-3.966, 2.267, 19.527], [-0.855, 4.744, 19.541], [-3.314, 4.673, 19.978], [-0.212, 2.194, 19.968], [-5.213, 3.886, 20.116], [-2.108, 1.399, 20.113], [-0.221, 3.778, 21.41], [-3.321, 1.287, 21.388], [-2.114, 2.974, 21.555], [-5.213, 0.496, 21.53], [-1.458, 0.415, 21.987], [-4.582, 2.93, 21.984], [-3.361, 4.6, 22.136], [-0.253, 2.125, 22.121]]}, "structure_relaxed_in_r2scan": {"lattice_angstrom": [[0.0, 4.974, 0.0], [-6.212, 0.0, 0.0], [-2.405, -1.732, 39.286]], "species": ["B", "B", "Ni", "Ni", "Ni", "Ni", "B", "B", "B", "Ni", "Ni", "B", "Ni", "Ni", "B", "B", "Al", "Al", "N", "N", "N", "N", "Al", "Al", "Al", "Al", "N", "N", "N", "N", "Al", "Al", "Al", "N", "Al", "N", "Al", "N", "Al", "N", "Al", "N", "Al", "N", "Al", "N", "Al", "N", "Al", "N", "Al", "N", "Al", "N", "Al", "N", "Al", "N", "Al", "N", "Al", "N", "Al", "N", "Al", "N", "Al", "N", "Al", "N", "Al", "N", "Al", "Al", "N", "N", "N", "N", "Al", "Al", "Al", "Al", "N", "N", "N", "N", "Al", "Al", "B", "B", "B", "Ni", "Ni", "B", "Ni", "B", "Ni", "B", "B", "Ni", "Ni", "Ni", "Ni", "B", "B", "B", "B", "Ni", "Ni", "Ni", "Ni", "B", "B", "B", "B", "Ni", "Ni", "Ni", "Ni", "B", "B", "B", "B", "Ni", "Ni", "Ni", "Ni", "B", "B"], "cartesian_positions_angstrom": [[-5.268, 3.806, -15.864], [-2.161, 1.322, -15.839], [-0.916, 3.009, -15.791], [-4.049, 0.506, -15.649], [-3.383, 2.975, -15.378], [-0.312, 0.462, -15.254], [-5.282, 2.14, -15.104], [-2.2, 4.68, -15.063], [-0.341, 1.99, -13.81], [-5.136, 3.796, -13.762], [-2.285, 1.323, -13.71], [-3.327, 4.57, -13.601], [-1.503, 3.645, -13.503], [-4.706, 1.319, -13.247], [-3.289, 2.932, -12.644], [-6.102, 2.755, -12.393], [-6.129, 5.06, -11.358], [-3.081, 0.097, -11.342], [-3.134, 3.16, -11.138], [-6.192, 3.15, -11.015], [-1.506, 0.642, -10.401], [-4.617, 0.631, -10.314], [-1.583, 2.518, -10.298], [-4.624, 2.499, -10.235], [-1.535, 5.005, -8.575], [-4.641, 4.994, -8.529], [-1.558, 3.105, -8.514], [-4.644, 3.103, -8.47], [0.007, 0.61, -7.639], [-3.082, 0.612, -7.636], [-0.0, 2.51, -7.619], [-3.093, 2.51, -7.602], [-0.001, 0.018, -5.84], [-0.002, 3.092, -5.825], [-3.101, 0.018, -5.838], [-3.103, 3.093, -5.816], [-1.553, 2.501, -4.931], [-1.553, 0.602, -4.931], [-4.659, 2.501, -4.931], [-4.659, 0.602, -4.931], [-4.659, 0.014, -3.138], [-4.659, 3.089, -3.138], [-1.553, 0.014, -3.138], [-1.553, 3.089, -3.138], [0.0, 2.501, -2.242], [0.0, 0.602, -2.242], [-3.106, 2.501, -2.242], [-3.106, 0.602, -2.242], [-3.106, 0.014, -0.448], [-3.106, 3.089, -0.448], [0.0, 0.014, -0.448], [0.0, 3.089, -0.448], [-4.659, 2.501, 0.448], [-4.659, 0.602, 0.448], [-1.553, 2.501, 0.448], [-1.553, 0.602, 0.448], [-1.553, 0.014, 2.242], [-1.553, 3.089, 2.242], [-4.659, 0.014, 2.242], [-4.659, 3.089, 2.242], [-3.106, 2.501, 3.138], [-3.106, 0.602, 3.138], [0.0, 2.501, 3.138], [0.0, 0.602, 3.138], [0.0, 0.014, 4.931], [0.0, 3.089, 4.931], [-3.106, 0.014, 4.931], [-3.106, 3.089, 4.931], [-1.555, 2.499, 5.829], [-1.554, 0.602, 5.821], [-4.658, 2.5, 5.838], [-4.658, 0.599, 5.834], [-1.558, 4.982, 7.609], [-4.657, 4.982, 7.632], [-1.558, 3.085, 7.618], [-4.656, 3.082, 7.636], [-0.014, 0.6, 8.504], [-3.096, 0.595, 8.525], [-0.011, 2.496, 8.524], [-3.097, 2.494, 8.546], [-0.041, 4.97, 10.283], [-3.075, 4.966, 10.313], [-0.019, 3.094, 10.306], [-3.092, 3.081, 10.346], [-4.678, 0.599, 11.098], [-1.546, 0.629, 11.213], [-4.683, 2.526, 11.256], [-1.54, 2.534, 11.318], [-4.645, 4.881, 12.374], [-1.507, 0.68, 12.756], [-4.66, 3.4, 13.216], [-0.356, 2.452, 13.564], [-3.328, 0.11, 13.765], [-1.524, 4.16, 13.76], [-2.727, 2.49, 13.81], [-4.636, 1.749, 13.885], [-5.904, 0.012, 13.932], [-5.791, 1.598, 15.318], [-2.603, 4.022, 15.303], [-4.551, 3.3, 15.47], [-1.48, 0.793, 15.558], [-0.799, 3.235, 15.951], [-3.938, 0.767, 16.023], [-2.698, 2.43, 16.045], [-5.813, 4.935, 16.088], [-3.913, 2.358, 17.365], [-0.822, 4.837, 17.37], [-5.812, 1.566, 17.524], [-2.704, 4.035, 17.528], [-5.158, 3.975, 17.938], [-2.054, 1.474, 17.96], [-0.84, 3.177, 18.094], [-3.959, 0.706, 18.118], [-2.056, 3.075, 19.382], [-5.164, 0.587, 19.4], [-3.96, 2.298, 19.535], [-0.858, 4.777, 19.548], [-3.3, 4.693, 19.976], [-0.192, 2.22, 19.967], [-5.203, 3.918, 20.127], [-2.093, 1.427, 20.107], [-0.206, 3.815, 21.427], [-3.296, 1.31, 21.394], [-2.105, 3.016, 21.557], [-5.203, 0.546, 21.535], [-1.44, 0.443, 22.01], [-4.563, 2.957, 21.995], [-3.348, 4.636, 22.143], [-0.236, 2.167, 22.134]]}}, {"contact_face": "(111)", "contact_strains_percent": [1.2, -3.3], "area_angstrom2": 61.8, "formula": "Al72B53N72Ni56", "electron_barrier_eV": 2.65, "hole_barrier_eV": 2.96, "interface_energy_J_per_m2": 2.06, "k_mesh": [4, 4, 1], "largest_force_eV_per_angstrom": 0.093, "relaxation_settled": true, "thickest_mixed_layer_angstrom": 0.0, "contact_atoms": 109, "contact_atoms_over_3.6_angstrom_from_the_semiconductors": 80, "structure_from_the_learned_potential": {"lattice_angstrom": [[6.212, 4.974, 0.0], [-6.212, 4.974, 0.0], [-1.388, 0.295, 38.935]], "species": ["B", "B", "B", "B", "Ni", "Ni", "Ni", "Ni", "Ni", "Ni", "Ni", "Ni", "B", "B", "B", "B", "Ni", "Ni", "B", "B", "B", "Ni", "Ni", "Ni", "Ni", "Ni", "Ni", "B", "B", "B", "Al", "Al", "Al", "N", "N", "N", "Al", "N", "N", "Al", "N", "Al", "N", "N", "Al", "Al", "N", "Al", "Al", "N", "Al", "Al", "N", "N", "N", "N", "N", "N", "Al", "Al", "Al", "Al", "Al", "N", "Al", "N", "Al", "N", "Al", "N", "Al", "N", "Al", "N", "Al", "N", "Al", "N", "Al", "N", "Al", "N", "Al", "N", "Al", "N", "Al", "N", "Al", "N", "Al", "N", "Al", "N", "Al", "N", "Al", "N", "Al", "N", "Al", "N", "Al", "N", "Al", "N", "Al", "N", "Al", "N", "Al", "N", "Al", "N", "Al", "N", "Al", "N", "Al", "N", "Al", "N", "Al", "N", "Al", "N", "Al", "N", "Al", "N", "Al", "N", "Al", "N", "Al", "N", "Al", "N", "Al", "N", "Al", "N", "Al", "Al", "Al", "Al", "N", "N", "N", "N", "N", "N", "N", "Al", "Al", "Al", "Al", "N", "Al", "Al", "Al", "N", "N", "N", "N", "Al", "N", "N", "Al", "N", "Al", "Al", "N", "Al", "B", "B", "B", "Ni", "Ni", "Ni", "Ni", "Ni", "B", "B", "Ni", "B", "B", "Ni", "Ni", "B", "B", "B", "B", "Ni", "Ni", "Ni", "Ni", "Ni", "Ni", "Ni", "Ni", "B", "B", "B", "B", "B", "B", "B", "B", "Ni", "Ni", "Ni", "Ni", "Ni", "Ni", "Ni", "Ni", "B", "B", "B", "B", "B", "B", "B", "B", "Ni", "Ni", "Ni", "Ni", "Ni", "Ni", "Ni", "Ni", "B", "B", "B", "B", "B", "B", "B", "B", "Ni", "Ni", "Ni", "Ni", "Ni", "Ni", "Ni", "Ni", "B", "B", "B", "B"], "cartesian_positions_angstrom": [[3.939, 3.904, -15.782], [2.342, 7.615, -15.782], [0.821, 1.431, -15.736], [-0.71, 5.097, -15.694], [0.543, 3.47, -15.687], [-4.143, 4.723, -15.64], [3.624, 5.961, -15.63], [-1.023, 7.233, -15.516], [-1.983, 3.433, -15.374], [2.68, 2.219, -15.252], [5.792, 4.777, -15.206], [1.103, 5.947, -15.126], [2.349, 4.352, -15.035], [-2.244, 5.552, -15.0], [-0.741, 1.88, -15.004], [0.769, 8.077, -14.939], [2.362, 7.654, -13.77], [3.874, 3.909, -13.745], [-5.198, 4.406, -13.681], [2.651, 5.595, -13.635], [-1.986, 6.777, -13.631], [0.721, 1.474, -13.573], [-0.925, 4.799, -13.524], [-3.367, 5.273, -13.358], [1.432, 3.912, -13.351], [-1.72, 1.597, -13.321], [-0.151, 7.67, -13.188], [2.882, 2.412, -12.608], [-2.444, 3.374, -12.532], [-0.3, 3.013, -12.471], [0.021, 9.951, -11.357], [3.076, 4.943, -11.352], [-0.02, 5.03, -11.233], [0.003, 8.077, -11.247], [3.038, 2.985, -11.217], [-2.99, 3.205, -11.14], [-3.104, 5.097, -11.07], [-0.036, 3.119, -11.012], [4.634, 5.53, -10.406], [1.564, 7.496, -10.398], [1.58, 5.595, -10.392], [-1.515, 7.497, -10.333], [-4.72, 5.57, -10.283], [-1.526, 5.627, -10.27], [1.51, 2.463, -10.233], [-1.558, 2.434, -10.205], [1.56, 8.039, -8.569], [1.561, 5.002, -8.54], [4.656, 4.97, -8.535], [-1.557, 8.063, -8.542], [-4.68, 4.958, -8.492], [-1.543, 4.982, -8.486], [1.555, 3.101, -8.497], [-1.558, 3.076, -8.468], [3.109, 5.573, -7.645], [-0.015, 0.598, -7.628], [-3.114, 5.569, -7.629], [0.013, 5.575, -7.63], [0.003, 7.47, -7.637], [-3.101, 7.472, -7.615], [3.091, 7.465, -7.607], [0.005, 2.498, -7.589], [0.005, 4.991, -5.821], [0.001, 3.092, -5.82], [-3.107, 4.986, -5.819], [-3.112, 3.088, -5.83], [3.106, 4.987, -5.829], [3.108, 3.088, -5.834], [-0.004, 0.01, -5.821], [0.002, 8.059, -5.846], [-1.553, 2.501, -4.931], [4.659, 5.576, -4.931], [1.553, 7.475, -4.931], [1.553, 5.576, -4.931], [1.553, 2.501, -4.931], [-4.659, 5.576, -4.931], [-1.553, 7.475, -4.931], [-1.553, 5.576, -4.931], [1.553, 4.988, -3.138], [1.553, 3.089, -3.138], [-1.553, 4.988, -3.138], [-1.553, 3.089, -3.138], [4.659, 4.988, -3.138], [-1.553, 8.062, -3.138], [-4.659, 4.988, -3.138], [1.553, 8.062, -3.138], [0.0, 2.501, -2.242], [0.0, 0.602, -2.242], [-3.106, 2.501, -2.242], [3.106, 5.576, -2.242], [3.106, 2.501, -2.242], [-3.106, 5.576, -2.242], [0.0, 7.475, -2.242], [0.0, 5.576, -2.242], [3.106, 4.988, -0.448], [3.106, 3.089, -0.448], [0.0, 4.988, -0.448], [0.0, 3.089, -0.448], [0.0, 0.014, -0.448], [0.0, 8.062, -0.448], [-3.106, 4.988, -0.448], [-3.106, 3.089, -0.448], [1.553, 2.501, 0.448], [-4.659, 5.576, 0.448], [-1.553, 2.501, 0.448], [4.659, 5.576, 0.448], [-1.553, 7.475, 0.448], [-1.553, 5.576, 0.448], [1.553, 7.475, 0.448], [1.553, 5.576, 0.448], [4.659, 4.988, 2.242], [-1.553, 8.062, 2.242], [1.553, 4.988, 2.242], [1.553, 3.089, 2.242], [-4.659, 4.988, 2.242], [1.553, 8.062, 2.242], [-1.553, 4.988, 2.242], [-1.553, 3.089, 2.242], [3.106, 2.501, 3.138], [-3.106, 5.576, 3.138], [0.0, 2.501, 3.138], [0.0, 0.602, 3.138], [0.0, 7.475, 3.138], [0.0, 5.576, 3.138], [-3.106, 2.501, 3.138], [3.106, 5.576, 3.138], [0.0, 0.014, 4.931], [0.0, 8.062, 4.931], [3.106, 4.988, 4.931], [3.106, 3.089, 4.931], [-3.106, 4.988, 4.931], [-3.106, 3.089, 4.931], [0.0, 4.988, 4.931], [0.0, 3.089, 4.931], [-1.551, 7.477, 5.822], [-1.549, 5.579, 5.824], [1.553, 2.502, 5.823], [-4.661, 5.577, 5.824], [1.554, 7.474, 5.829], [1.558, 5.575, 5.84], [-1.555, 2.5, 5.822], [4.652, 5.575, 5.837], [-1.542, 4.986, 7.592], [-4.665, 4.982, 7.594], [4.643, 4.983, 7.617], [1.572, 4.982, 7.622], [-1.56, 3.088, 7.634], [1.553, 3.085, 7.637], [-1.548, 8.06, 7.636], [1.555, 8.059, 7.646], [-3.102, 5.576, 8.468], [-0.013, 0.592, 8.492], [0.019, 5.582, 8.503], [-0.01, 2.487, 8.509], [-3.099, 7.479, 8.514], [3.108, 7.454, 8.533], [0.001, 7.476, 8.535], [3.106, 5.565, 8.586], [-3.101, 4.936, 10.194], [0.027, 4.966, 10.243], [-0.061, 9.956, 10.259], [-0.021, 3.101, 10.32], [3.122, 3.12, 10.335], [-3.115, 3.062, 10.367], [-0.007, 8.062, 10.382], [3.16, 5.014, 10.408], [-4.646, 5.623, 10.974], [-1.558, 5.64, 10.984], [1.544, 2.557, 11.198], [4.721, 5.616, 11.266], [-1.581, 7.556, 11.322], [1.553, 7.567, 11.33], [1.51, 5.506, 11.34], [-1.537, 2.518, 11.366], [-4.878, 5.306, 12.331], [-1.534, 5.377, 12.359], [1.471, 4.694, 12.664], [5.605, 5.378, 13.124], [2.598, 3.045, 13.341], [1.056, 6.533, 13.425], [-1.994, 3.912, 13.465], [0.208, 3.009, 13.546], [4.468, 3.74, 13.662], [-0.235, 4.979, 13.688], [-4.585, 4.004, 13.702], [1.38, 1.26, 13.741], [2.893, 7.401, 13.74], [-1.472, 6.748, 13.756], [3.158, 5.391, 13.823], [4.745, 4.963, 14.992], [1.59, 2.465, 15.022], [0.002, 6.195, 15.091], [-3.093, 3.685, 15.104], [-1.814, 2.073, 15.253], [-3.389, 5.802, 15.285], [-0.293, 8.31, 15.313], [1.255, 4.567, 15.328], [0.323, 0.823, 15.579], [3.432, 3.322, 15.694], [1.864, 7.039, 15.73], [-1.244, 4.557, 15.722], [0.023, 2.904, 15.769], [-4.646, 4.148, 15.825], [3.147, 5.391, 15.832], [-1.54, 6.636, 15.862], [3.386, 6.623, 17.113], [-4.401, 5.386, 17.096], [0.267, 4.126, 17.112], [-1.283, 7.87, 17.136], [1.533, 2.499, 17.249], [-0.018, 6.226, 17.284], [4.66, 4.989, 17.229], [-3.125, 3.748, 17.274], [-0.99, 2.485, 17.675], [-2.555, 6.22, 17.71], [2.115, 4.971, 17.706], [0.556, 8.708, 17.709], [3.376, 3.34, 17.846], [1.826, 7.068, 17.85], [0.276, 0.856, 17.825], [-1.28, 4.58, 17.854], [3.613, 4.569, 19.127], [-4.163, 3.322, 19.128], [0.505, 2.081, 19.119], [-1.054, 5.809, 19.146], [-4.44, 5.421, 19.298], [0.224, 4.172, 19.285], [-1.34, 7.909, 19.306], [3.326, 6.666, 19.28], [5.447, 5.407, 19.695], [-2.312, 4.162, 19.7], [2.345, 2.913, 19.708], [0.779, 6.639, 19.719], [-2.598, 6.253, 19.886], [2.063, 5.012, 19.859], [0.492, 8.744, 19.861], [-1.045, 2.523, 19.852], [-2.368, 7.479, 21.179], [2.282, 6.236, 21.149], [-5.486, 4.997, 21.15], [-0.811, 3.754, 21.135], [1.992, 8.332, 21.246], [0.452, 2.114, 21.291], [-1.106, 5.845, 21.344], [3.563, 4.606, 21.297], [-0.545, 8.324, 21.761], [-2.09, 2.101, 21.718], [-3.627, 5.832, 21.757], [1.037, 4.588, 21.716], [-2.362, 4.204, 21.858], [2.306, 2.945, 21.9], [0.723, 6.677, 21.896], [5.392, 5.453, 21.888]]}, "structure_relaxed_in_r2scan": {"lattice_angstrom": [[6.212, 4.974, 0.0], [-6.212, 4.974, 0.0], [-1.36, 0.298, 38.976]], "species": ["B", "B", "B", "B", "Ni", "Ni", "Ni", "Ni", "Ni", "Ni", "Ni", "Ni", "B", "B", "B", "B", "Ni", "Ni", "B", "B", "B", "Ni", "Ni", "Ni", "Ni", "Ni", "Ni", "B", "B", "B", "Al", "Al", "Al", "N", "N", "N", "Al", "N", "N", "Al", "N", "Al", "N", "N", "Al", "Al", "N", "Al", "Al", "N", "Al", "Al", "N", "N", "N", "N", "N", "N", "Al", "Al", "Al", "Al", "Al", "N", "Al", "N", "Al", "N", "Al", "N", "Al", "N", "Al", "N", "Al", "N", "Al", "N", "Al", "N", "Al", "N", "Al", "N", "Al", "N", "Al", "N", "Al", "N", "Al", "N", "Al", "N", "Al", "N", "Al", "N", "Al", "N", "Al", "N", "Al", "N", "Al", "N", "Al", "N", "Al", "N", "Al", "N", "Al", "N", "Al", "N", "Al", "N", "Al", "N", "Al", "N", "Al", "N", "Al", "N", "Al", "N", "Al", "N", "Al", "N", "Al", "N", "Al", "N", "Al", "N", "Al", "N", "Al", "N", "Al", "Al", "Al", "Al", "N", "N", "N", "N", "N", "N", "N", "Al", "Al", "Al", "Al", "N", "Al", "Al", "Al", "N", "N", "N", "N", "Al", "N", "N", "Al", "N", "Al", "Al", "N", "Al", "B", "B", "B", "Ni", "Ni", "Ni", "Ni", "Ni", "B", "B", "Ni", "B", "B", "Ni", "Ni", "B", "B", "B", "B", "Ni", "Ni", "Ni", "Ni", "Ni", "Ni", "Ni", "Ni", "B", "B", "B", "B", "B", "B", "B", "B", "Ni", "Ni", "Ni", "Ni", "Ni", "Ni", "Ni", "Ni", "B", "B", "B", "B", "B", "B", "B", "B", "Ni", "Ni", "Ni", "Ni", "Ni", "Ni", "Ni", "Ni", "B", "B", "B", "B", "B", "B", "B", "B", "Ni", "Ni", "Ni", "Ni", "Ni", "Ni", "Ni", "Ni", "B", "B", "B", "B"], "cartesian_positions_angstrom": [[3.935, 3.92, -15.79], [2.321, 7.633, -15.814], [0.812, 1.444, -15.746], [-0.715, 5.116, -15.711], [0.529, 3.494, -15.666], [-4.146, 4.75, -15.635], [3.625, 5.985, -15.65], [-1.04, 7.252, -15.518], [-1.996, 3.448, -15.386], [2.658, 2.238, -15.21], [5.787, 4.784, -15.194], [1.081, 5.95, -15.116], [2.364, 4.372, -15.042], [-2.224, 5.554, -14.978], [-0.742, 1.902, -14.988], [0.765, 8.064, -14.957], [2.368, 7.631, -13.816], [3.888, 3.933, -13.752], [-5.17, 4.377, -13.696], [2.666, 5.603, -13.637], [-1.986, 6.746, -13.618], [0.73, 1.441, -13.581], [-0.89, 4.764, -13.537], [-3.343, 5.214, -13.35], [1.451, 3.911, -13.371], [-1.712, 1.638, -13.314], [-0.144, 7.681, -13.19], [2.927, 2.459, -12.624], [-2.581, 3.365, -12.499], [-0.202, 2.962, -12.466], [0.023, 9.979, -11.369], [3.074, 4.958, -11.366], [-0.024, 5.04, -11.272], [0.006, 8.104, -11.236], [3.054, 2.995, -11.207], [-3.008, 3.212, -11.094], [-3.099, 5.115, -11.074], [-0.031, 3.119, -11.015], [4.633, 5.54, -10.387], [1.553, 7.502, -10.398], [1.574, 5.601, -10.388], [-1.507, 7.506, -10.343], [-4.713, 5.589, -10.273], [-1.515, 5.638, -10.262], [1.524, 2.479, -10.241], [-1.557, 2.44, -10.214], [1.556, 8.047, -8.553], [1.559, 5.012, -8.559], [4.656, 4.978, -8.55], [-1.556, 8.071, -8.532], [-4.68, 4.968, -8.506], [-1.539, 4.99, -8.502], [1.557, 3.111, -8.492], [-1.553, 3.084, -8.465], [3.108, 5.577, -7.641], [-0.013, 0.602, -7.623], [-3.112, 5.573, -7.625], [0.014, 5.579, -7.624], [0.001, 7.475, -7.642], [-3.099, 7.477, -7.622], [3.093, 7.472, -7.615], [0.007, 2.503, -7.596], [0.005, 4.992, -5.83], [0.002, 3.093, -5.814], [-3.107, 4.988, -5.828], [-3.111, 3.089, -5.824], [3.106, 4.988, -5.839], [3.108, 3.089, -5.828], [-0.004, 0.011, -5.83], [0.001, 8.06, -5.838], [-1.553, 2.501, -4.931], [4.659, 5.576, -4.931], [1.553, 7.475, -4.931], [1.553, 5.576, -4.931], [1.553, 2.501, -4.931], [-4.659, 5.576, -4.931], [-1.553, 7.475, -4.931], [-1.553, 5.576, -4.931], [1.553, 4.988, -3.138], [1.553, 3.089, -3.138], [-1.553, 4.988, -3.138], [-1.553, 3.089, -3.138], [4.659, 4.988, -3.138], [-1.553, 8.062, -3.138], [-4.659, 4.988, -3.138], [1.553, 8.062, -3.138], [0.0, 2.501, -2.242], [0.0, 0.602, -2.242], [-3.106, 2.501, -2.242], [3.106, 5.576, -2.242], [3.106, 2.501, -2.242], [-3.106, 5.576, -2.242], [0.0, 7.475, -2.242], [0.0, 5.576, -2.242], [3.106, 4.988, -0.448], [3.106, 3.089, -0.448], [0.0, 4.988, -0.448], [0.0, 3.089, -0.448], [0.0, 0.014, -0.448], [0.0, 8.062, -0.448], [-3.106, 4.988, -0.448], [-3.106, 3.089, -0.448], [1.553, 2.501, 0.448], [-4.659, 5.576, 0.448], [-1.553, 2.501, 0.448], [4.659, 5.576, 0.448], [-1.553, 7.475, 0.448], [-1.553, 5.576, 0.448], [1.553, 7.475, 0.448], [1.553, 5.576, 0.448], [4.659, 4.988, 2.242], [-1.553, 8.062, 2.242], [1.553, 4.988, 2.242], [1.553, 3.089, 2.242], [-4.659, 4.988, 2.242], [1.553, 8.062, 2.242], [-1.553, 4.988, 2.242], [-1.553, 3.089, 2.242], [3.106, 2.501, 3.138], [-3.106, 5.576, 3.138], [0.0, 2.501, 3.138], [0.0, 0.602, 3.138], [0.0, 7.475, 3.138], [0.0, 5.576, 3.138], [-3.106, 2.501, 3.138], [3.106, 5.576, 3.138], [0.0, 0.014, 4.931], [0.0, 8.062, 4.931], [3.106, 4.988, 4.931], [3.106, 3.089, 4.931], [-3.106, 4.988, 4.931], [-3.106, 3.089, 4.931], [0.0, 4.988, 4.931], [0.0, 3.089, 4.931], [-1.551, 7.476, 5.831], [-1.55, 5.577, 5.818], [1.554, 2.501, 5.831], [-4.66, 5.575, 5.819], [1.553, 7.473, 5.838], [1.558, 5.574, 5.833], [-1.556, 2.499, 5.831], [4.654, 5.574, 5.83], [-1.546, 4.986, 7.6], [-4.663, 4.981, 7.603], [4.646, 4.983, 7.623], [1.571, 4.984, 7.627], [-1.561, 3.087, 7.63], [1.554, 3.084, 7.63], [-1.55, 8.059, 7.63], [1.555, 8.057, 7.643], [-3.104, 5.572, 8.474], [-0.007, 0.59, 8.487], [0.013, 5.585, 8.489], [-0.009, 2.484, 8.517], [-3.099, 7.477, 8.53], [3.108, 7.457, 8.551], [-0.002, 7.48, 8.55], [3.108, 5.568, 8.563], [-3.111, 4.934, 10.22], [0.023, 4.961, 10.235], [-0.055, 9.96, 10.275], [-0.018, 3.102, 10.298], [3.123, 3.126, 10.316], [-3.119, 3.063, 10.366], [-0.007, 8.069, 10.372], [3.165, 5.013, 10.4], [-4.647, 5.638, 10.998], [-1.558, 5.64, 10.989], [1.548, 2.582, 11.219], [4.722, 5.628, 11.233], [-1.586, 7.562, 11.33], [1.542, 7.52, 11.336], [1.516, 5.489, 11.257], [-1.526, 2.522, 11.359], [-4.882, 5.35, 12.369], [-1.538, 5.408, 12.379], [1.452, 4.839, 12.649], [5.55, 5.438, 13.174], [2.582, 3.059, 13.358], [1.011, 6.654, 13.527], [-2.01, 3.935, 13.456], [0.205, 3.089, 13.48], [4.426, 3.788, 13.716], [-0.239, 5.046, 13.687], [-4.601, 4.046, 13.711], [1.318, 1.311, 13.757], [2.866, 7.432, 13.769], [-1.488, 6.78, 13.75], [3.086, 5.428, 13.854], [4.704, 5.007, 15.024], [1.535, 2.507, 15.017], [-0.035, 6.228, 15.136], [-3.116, 3.729, 15.125], [-1.824, 2.105, 15.24], [-3.407, 5.85, 15.278], [-0.31, 8.33, 15.311], [1.229, 4.594, 15.346], [0.297, 0.848, 15.601], [3.391, 3.349, 15.71], [1.833, 7.062, 15.794], [-1.256, 4.592, 15.702], [0.004, 2.934, 15.813], [-4.654, 4.179, 15.831], [3.135, 5.423, 15.865], [-1.574, 6.669, 15.887], [3.38, 6.652, 17.146], [-4.417, 5.415, 17.103], [0.25, 4.161, 17.14], [-1.31, 7.895, 17.154], [1.52, 2.534, 17.305], [-0.037, 6.257, 17.319], [4.655, 5.014, 17.273], [-3.12, 3.791, 17.294], [-1.003, 2.504, 17.678], [-2.585, 6.244, 17.725], [2.091, 4.995, 17.733], [0.537, 8.727, 17.725], [3.361, 3.365, 17.884], [1.824, 7.098, 17.885], [0.273, 0.88, 17.861], [-1.294, 4.604, 17.882], [3.608, 4.59, 19.163], [-4.159, 3.342, 19.155], [0.499, 2.105, 19.151], [-1.064, 5.832, 19.16], [-4.434, 5.45, 19.322], [0.229, 4.207, 19.334], [-1.333, 7.941, 19.334], [3.342, 6.694, 19.31], [5.447, 5.421, 19.719], [-2.318, 4.178, 19.72], [2.335, 2.931, 19.748], [0.77, 6.659, 19.744], [-2.591, 6.281, 19.921], [2.064, 5.037, 19.889], [0.505, 8.773, 19.889], [-1.038, 2.546, 19.899], [-2.363, 7.5, 21.207], [2.288, 6.256, 21.176], [-5.47, 5.021, 21.181], [-0.794, 3.777, 21.167], [2.015, 8.351, 21.275], [0.477, 2.139, 21.348], [-1.084, 5.866, 21.375], [3.583, 4.638, 21.336], [-0.542, 8.342, 21.771], [-2.076, 2.128, 21.749], [-3.617, 5.837, 21.769], [1.044, 4.603, 21.759], [-2.345, 4.221, 21.894], [2.32, 2.959, 21.948], [0.737, 6.702, 21.91], [5.418, 5.475, 21.924]]}}, {"contact_face": "(111)", "contact_strains_percent": [2.7, -4.8], "area_angstrom2": 61.8, "formula": "Al72B57N72Ni56", "electron_barrier_eV": 2.71, "hole_barrier_eV": 2.9, "interface_energy_J_per_m2": 1.85, "k_mesh": [4, 4, 1], "largest_force_eV_per_angstrom": 0.102, "relaxation_settled": true, "thickest_mixed_layer_angstrom": 0.0, "contact_atoms": 113, "contact_atoms_over_3.6_angstrom_from_the_semiconductors": 80, "structure_from_the_learned_potential": {"lattice_angstrom": [[6.212, 4.974, 0.0], [-6.212, 4.974, 0.0], [2.62, -1.361, 39.293]], "species": ["B", "B", "B", "B", "Ni", "Ni", "Ni", "Ni", "Ni", "Ni", "Ni", "Ni", "B", "B", "B", "B", "Ni", "Ni", "Ni", "Ni", "B", "B", "B", "B", "Ni", "Ni", "Ni", "B", "Ni", "B", "B", "B", "Al", "Al", "Al", "N", "Al", "N", "N", "N", "N", "N", "N", "N", "Al", "Al", "Al", "Al", "Al", "Al", "Al", "Al", "N", "N", "N", "N", "N", "N", "N", "N", "Al", "Al", "Al", "Al", "Al", "N", "Al", "N", "Al", "N", "Al", "N", "Al", "N", "Al", "N", "Al", "N", "Al", "N", "Al", "N", "Al", "N", "Al", "N", "Al", "N", "Al", "N", "Al", "N", "Al", "N", "Al", "N", "Al", "N", "Al", "N", "Al", "N", "Al", "N", "Al", "N", "Al", "N", "Al", "N", "Al", "N", "Al", "N", "Al", "N", "Al", "N", "Al", "N", "Al", "N", "Al", "N", "Al", "N", "Al", "N", "Al", "N", "Al", "N", "Al", "N", "Al", "N", "Al", "N", "Al", "N", "Al", "N", "Al", "N", "Al", "Al", "Al", "Al", "N", "N", "N", "N", "N", "N", "N", "Al", "Al", "N", "Al", "Al", "Al", "Al", "Al", "N", "Al", "N", "N", "N", "N", "N", "N", "N", "Al", "Al", "Al", "Al", "B", "B", "B", "B", "Ni", "B", "B", "Ni", "Ni", "Ni", "B", "B", "Ni", "B", "Ni", "Ni", "Ni", "B", "B", "B", "B", "Ni", "Ni", "Ni", "Ni", "Ni", "Ni", "Ni", "Ni", "B", "B", "B", "B", "B", "B", "B", "B", "Ni", "Ni", "Ni", "Ni", "Ni", "Ni", "Ni", "Ni", "B", "B", "B", "B", "B", "B", "B", "B", "Ni", "Ni", "Ni", "Ni", "Ni", "Ni", "Ni", "Ni", "B", "B", "B", "B", "B", "B", "B", "B", "Ni", "Ni", "Ni", "Ni", "Ni", "Ni", "Ni", "Ni", "B", "B", "B", "B"], "cartesian_positions_angstrom": [[-0.594, 8.383, -15.961], [0.984, 2.225, -15.967], [2.491, 5.878, -15.936], [-2.156, 4.677, -15.941], [-0.932, 3.008, -15.899], [-4.021, 5.509, -15.812], [0.642, 6.717, -15.818], [3.761, 4.226, -15.651], [-0.288, 0.571, -15.464], [-3.386, 3.016, -15.451], [1.272, 4.266, -15.352], [-1.828, 6.725, -15.345], [4.044, 6.286, -15.234], [0.996, 8.775, -15.197], [-0.609, 5.026, -15.154], [2.565, 2.616, -15.09], [-0.546, 8.561, -13.913], [0.987, 2.151, -13.916], [2.571, 6.017, -13.798], [-2.193, 4.685, -13.788], [-0.182, 3.973, -13.781], [-3.297, 6.345, -13.771], [1.397, 7.682, -13.686], [4.335, 5.116, -13.56], [-1.534, 2.286, -13.603], [0.082, 6.008, -13.52], [-4.591, 4.79, -13.444], [-0.234, 0.652, -13.286], [3.184, 3.367, -13.274], [-3.277, 3.051, -12.684], [-0.049, 2.893, -12.435], [0.049, 7.498, -12.354], [-3.124, 5.025, -11.296], [-0.003, 5.092, -11.294], [3.116, 4.969, -11.279], [3.11, 3.117, -11.225], [0.028, 9.96, -11.209], [-3.138, 3.096, -11.182], [0.001, 3.15, -11.061], [0.008, 8.051, -11.059], [-1.578, 5.573, -10.363], [4.664, 5.578, -10.355], [1.57, 5.57, -10.347], [-4.647, 5.589, -10.324], [1.611, 2.508, -10.308], [-1.629, 7.461, -10.297], [-1.584, 2.484, -10.284], [1.587, 7.434, -10.228], [-1.558, 4.98, -8.531], [1.557, 4.967, -8.522], [4.653, 4.978, -8.52], [-4.651, 4.99, -8.506], [-1.567, 3.081, -8.523], [1.562, 3.076, -8.521], [-1.562, 8.054, -8.522], [1.561, 8.063, -8.493], [-0.001, 5.568, -7.648], [-0.004, 0.597, -7.638], [3.104, 5.572, -7.633], [-3.1, 5.573, -7.628], [-0.0, 2.496, -7.622], [-0.007, 7.467, -7.614], [-3.106, 7.47, -7.603], [3.109, 7.468, -7.593], [-0.0, 4.987, -5.829], [-0.001, 3.088, -5.84], [-3.104, 4.988, -5.819], [-3.105, 3.09, -5.824], [3.106, 4.986, -5.821], [3.106, 3.089, -5.828], [-0.001, 0.014, -5.824], [-0.001, 8.061, -5.835], [-1.553, 2.501, -4.931], [4.659, 5.576, -4.931], [1.553, 7.475, -4.931], [1.553, 5.576, -4.931], [1.553, 2.501, -4.931], [-4.659, 5.576, -4.931], [-1.553, 7.475, -4.931], [-1.553, 5.576, -4.931], [1.553, 4.988, -3.138], [1.553, 3.089, -3.138], [-1.553, 4.988, -3.138], [-1.553, 3.089, -3.138], [4.659, 4.988, -3.138], [-1.553, 8.062, -3.138], [-4.659, 4.988, -3.138], [1.553, 8.062, -3.138], [0.0, 2.501, -2.242], [0.0, 0.602, -2.242], [-3.106, 2.501, -2.242], [3.106, 5.576, -2.242], [3.106, 2.501, -2.242], [-3.106, 5.576, -2.242], [0.0, 7.475, -2.242], [0.0, 5.576, -2.242], [3.106, 4.988, -0.448], [3.106, 3.089, -0.448], [0.0, 4.988, -0.448], [0.0, 3.089, -0.448], [0.0, 0.014, -0.448], [0.0, 8.062, -0.448], [-3.106, 4.988, -0.448], [-3.106, 3.089, -0.448], [1.553, 2.501, 0.448], [-4.659, 5.576, 0.448], [-1.553, 2.501, 0.448], [4.659, 5.576, 0.448], [-1.553, 7.475, 0.448], [-1.553, 5.576, 0.448], [1.553, 7.475, 0.448], [1.553, 5.576, 0.448], [4.659, 4.988, 2.242], [-1.553, 8.062, 2.242], [1.553, 4.988, 2.242], [1.553, 3.089, 2.242], [-4.659, 4.988, 2.242], [1.553, 8.062, 2.242], [-1.553, 4.988, 2.242], [-1.553, 3.089, 2.242], [3.106, 2.501, 3.138], [-3.106, 5.576, 3.138], [0.0, 2.501, 3.138], [0.0, 0.602, 3.138], [0.0, 7.475, 3.138], [0.0, 5.576, 3.138], [-3.106, 2.501, 3.138], [3.106, 5.576, 3.138], [0.0, 0.014, 4.931], [0.0, 8.062, 4.931], [3.106, 4.988, 4.931], [3.106, 3.089, 4.931], [-3.106, 4.988, 4.931], [-3.106, 3.089, 4.931], [0.0, 4.988, 4.931], [0.0, 3.089, 4.931], [-1.551, 7.477, 5.821], [-1.555, 5.579, 5.825], [1.552, 2.501, 5.825], [-4.659, 5.575, 5.838], [1.553, 7.475, 5.825], [1.551, 5.576, 5.833], [-1.552, 2.499, 5.82], [4.661, 5.576, 5.832], [-1.557, 4.982, 7.593], [1.552, 4.984, 7.61], [4.666, 4.986, 7.612], [-4.66, 4.982, 7.618], [-1.548, 8.062, 7.632], [-1.548, 3.087, 7.63], [1.549, 3.085, 7.64], [1.556, 8.059, 7.641], [3.108, 5.579, 8.504], [-0.016, 5.575, 8.502], [-3.097, 5.567, 8.518], [-3.1, 7.467, 8.507], [3.116, 7.47, 8.513], [0.005, 0.59, 8.538], [-0.006, 2.482, 8.522], [0.001, 7.477, 8.526], [-0.055, 4.963, 10.244], [3.146, 4.98, 10.268], [-3.087, 4.978, 10.284], [3.111, 3.103, 10.312], [-0.006, 9.953, 10.33], [-3.079, 3.09, 10.35], [-0.028, 3.078, 10.364], [0.024, 8.064, 10.361], [1.523, 5.574, 11.065], [-4.616, 5.588, 11.154], [-1.553, 5.677, 11.17], [4.651, 5.546, 11.183], [1.572, 2.528, 11.226], [1.579, 7.484, 11.267], [-1.562, 2.416, 11.267], [-1.56, 7.614, 11.281], [1.38, 4.872, 12.289], [-1.628, 5.626, 12.622], [-4.561, 5.349, 12.628], [1.673, 3.528, 13.208], [4.554, 5.614, 13.288], [3.162, 7.387, 13.344], [0.216, 9.806, 13.482], [-3.221, 6.896, 13.503], [1.365, 8.158, 13.569], [-0.188, 4.488, 13.598], [-1.412, 2.764, 13.733], [3.282, 4.004, 13.815], [-1.05, 8.181, 13.796], [0.094, 6.509, 13.847], [0.496, 1.911, 13.838], [-2.715, 4.449, 13.869], [2.073, 5.732, 13.966], [-1.063, 1.573, 15.153], [-2.592, 7.802, 15.245], [0.472, 5.36, 15.309], [-4.194, 4.123, 15.327], [1.731, 3.609, 15.425], [-1.377, 6.136, 15.46], [-2.919, 2.414, 15.469], [0.166, 9.814, 15.522], [3.898, 4.905, 15.744], [-0.726, 3.659, 15.899], [0.817, 7.393, 15.91], [-3.82, 6.156, 15.933], [0.501, 1.952, 15.961], [-2.61, 4.498, 15.99], [-1.07, 8.198, 16.034], [2.046, 5.714, 16.055], [-2.238, 3.282, 17.3], [-5.347, 5.764, 17.306], [2.435, 4.508, 17.282], [-0.691, 6.998, 17.314], [-2.556, 7.811, 17.48], [0.548, 5.309, 17.479], [-4.11, 4.061, 17.476], [-1.023, 1.562, 17.38], [2.768, 6.595, 17.885], [-0.344, 9.078, 17.91], [1.195, 2.857, 17.852], [-1.905, 5.353, 17.893], [-3.784, 6.144, 18.042], [-0.68, 3.647, 18.028], [0.879, 7.38, 18.046], [3.99, 4.896, 18.001], [-3.399, 4.95, 19.328], [-0.297, 2.454, 19.294], [1.265, 6.189, 19.326], [4.365, 3.703, 19.318], [2.49, 4.49, 19.468], [-0.614, 6.977, 19.492], [-5.278, 5.739, 19.476], [-2.172, 3.252, 19.48], [1.588, 8.268, 19.896], [4.694, 5.779, 19.86], [0.046, 4.536, 19.9], [-3.059, 7.026, 19.897], [1.269, 2.839, 20.024], [-1.832, 5.328, 20.054], [-0.293, 9.053, 20.059], [2.823, 6.572, 20.052], [1.653, 1.651, 21.311], [-1.453, 4.138, 21.338], [0.089, 7.856, 21.36], [3.202, 5.375, 21.329], [1.329, 6.164, 21.495], [4.427, 3.681, 21.496], [-0.229, 2.433, 21.453], [-3.331, 4.928, 21.471], [-5.788, 4.944, 21.901], [-2.667, 2.478, 21.925], [-1.102, 6.219, 21.94], [1.977, 3.722, 21.901], [0.108, 4.522, 22.073], [-2.986, 7.017, 22.055], [4.766, 5.747, 22.052], [1.637, 8.224, 22.073]]}, "structure_relaxed_in_r2scan": {"lattice_angstrom": [[6.212, 4.974, 0.0], [-6.212, 4.974, 0.0], [2.542, -1.364, 39.269]], "species": ["B", "B", "B", "B", "Ni", "Ni", "Ni", "Ni", "Ni", "Ni", "Ni", "Ni", "B", "B", "B", "B", "Ni", "Ni", "Ni", "Ni", "B", "B", "B", "B", "Ni", "Ni", "Ni", "B", "Ni", "B", "B", "B", "Al", "Al", "Al", "N", "Al", "N", "N", "N", "N", "N", "N", "N", "Al", "Al", "Al", "Al", "Al", "Al", "Al", "Al", "N", "N", "N", "N", "N", "N", "N", "N", "Al", "Al", "Al", "Al", "Al", "N", "Al", "N", "Al", "N", "Al", "N", "Al", "N", "Al", "N", "Al", "N", "Al", "N", "Al", "N", "Al", "N", "Al", "N", "Al", "N", "Al", "N", "Al", "N", "Al", "N", "Al", "N", "Al", "N", "Al", "N", "Al", "N", "Al", "N", "Al", "N", "Al", "N", "Al", "N", "Al", "N", "Al", "N", "Al", "N", "Al", "N", "Al", "N", "Al", "N", "Al", "N", "Al", "N", "Al", "N", "Al", "N", "Al", "N", "Al", "N", "Al", "N", "Al", "N", "Al", "N", "Al", "N", "Al", "N", "Al", "Al", "Al", "Al", "N", "N", "N", "N", "N", "N", "N", "Al", "Al", "N", "Al", "Al", "Al", "Al", "Al", "N", "Al", "N", "N", "N", "N", "N", "N", "N", "Al", "Al", "Al", "Al", "B", "B", "B", "B", "Ni", "B", "B", "Ni", "Ni", "Ni", "B", "B", "Ni", "B", "Ni", "Ni", "Ni", "B", "B", "B", "B", "Ni", "Ni", "Ni", "Ni", "Ni", "Ni", "Ni", "Ni", "B", "B", "B", "B", "B", "B", "B", "B", "Ni", "Ni", "Ni", "Ni", "Ni", "Ni", "Ni", "Ni", "B", "B", "B", "B", "B", "B", "B", "B", "Ni", "Ni", "Ni", "Ni", "Ni", "Ni", "Ni", "Ni", "B", "B", "B", "B", "B", "B", "B", "B", "Ni", "Ni", "Ni", "Ni", "Ni", "Ni", "Ni", "Ni", "B", "B", "B", "B"], "cartesian_positions_angstrom": [[-0.577, 8.402, -15.936], [1.009, 2.233, -15.956], [2.497, 5.888, -15.937], [-2.144, 4.67, -15.927], [-0.91, 2.996, -15.872], [-4.007, 5.498, -15.774], [0.663, 6.734, -15.781], [3.764, 4.237, -15.652], [-0.27, 0.566, -15.442], [-3.36, 3.015, -15.417], [1.28, 4.285, -15.348], [-1.819, 6.743, -15.334], [4.048, 6.277, -15.212], [0.995, 8.783, -15.166], [-0.615, 5.03, -15.132], [2.567, 2.63, -15.088], [-0.559, 8.589, -13.866], [0.998, 2.11, -13.914], [2.544, 6.012, -13.766], [-2.216, 4.707, -13.78], [-0.233, 3.946, -13.804], [-3.293, 6.365, -13.76], [1.392, 7.691, -13.687], [4.332, 5.172, -13.568], [-1.57, 2.309, -13.592], [0.077, 5.996, -13.495], [-4.582, 4.777, -13.406], [-0.257, 0.676, -13.285], [3.164, 3.378, -13.282], [-3.297, 3.066, -12.7], [-0.038, 2.875, -12.471], [0.042, 7.5, -12.357], [-3.122, 5.042, -11.303], [-0.003, 5.102, -11.291], [3.113, 4.987, -11.294], [3.109, 3.139, -11.198], [0.034, 9.967, -11.224], [-3.141, 3.115, -11.181], [0.007, 3.16, -11.079], [0.011, 8.056, -11.044], [-1.58, 5.588, -10.342], [4.666, 5.588, -10.347], [1.573, 5.583, -10.325], [-4.646, 5.601, -10.308], [1.61, 2.518, -10.322], [-1.628, 7.474, -10.303], [-1.582, 2.495, -10.314], [1.59, 7.445, -10.236], [-1.56, 4.987, -8.544], [1.559, 4.974, -8.534], [4.653, 4.987, -8.541], [-4.65, 4.999, -8.519], [-1.566, 3.087, -8.525], [1.558, 3.084, -8.512], [-1.561, 8.063, -8.509], [1.563, 8.071, -8.483], [-0.001, 5.572, -7.64], [-0.005, 0.601, -7.632], [3.106, 5.576, -7.626], [-3.099, 5.578, -7.619], [-0.002, 2.501, -7.633], [-0.006, 7.473, -7.621], [-3.107, 7.476, -7.612], [3.111, 7.473, -7.603], [-0.001, 4.988, -5.839], [-0.002, 3.088, -5.833], [-3.104, 4.989, -5.829], [-3.104, 3.09, -5.818], [3.106, 4.987, -5.831], [3.105, 3.09, -5.821], [-0.002, 0.015, -5.835], [-0.001, 8.062, -5.826], [-1.553, 2.501, -4.931], [4.659, 5.576, -4.931], [1.553, 7.475, -4.931], [1.553, 5.576, -4.931], [1.553, 2.501, -4.931], [-4.659, 5.576, -4.931], [-1.553, 7.475, -4.931], [-1.553, 5.576, -4.931], [1.553, 4.988, -3.138], [1.553, 3.089, -3.138], [-1.553, 4.988, -3.138], [-1.553, 3.089, -3.138], [4.659, 4.988, -3.138], [-1.553, 8.062, -3.138], [-4.659, 4.988, -3.138], [1.553, 8.062, -3.138], [0.0, 2.501, -2.242], [0.0, 0.602, -2.242], [-3.106, 2.501, -2.242], [3.106, 5.576, -2.242], [3.106, 2.501, -2.242], [-3.106, 5.576, -2.242], [0.0, 7.475, -2.242], [0.0, 5.576, -2.242], [3.106, 4.988, -0.448], [3.106, 3.089, -0.448], [0.0, 4.988, -0.448], [0.0, 3.089, -0.448], [0.0, 0.014, -0.448], [0.0, 8.062, -0.448], [-3.106, 4.988, -0.448], [-3.106, 3.089, -0.448], [1.553, 2.501, 0.448], [-4.659, 5.576, 0.448], [-1.553, 2.501, 0.448], [4.659, 5.576, 0.448], [-1.553, 7.475, 0.448], [-1.553, 5.576, 0.448], [1.553, 7.475, 0.448], [1.553, 5.576, 0.448], [4.659, 4.988, 2.242], [-1.553, 8.062, 2.242], [1.553, 4.988, 2.242], [1.553, 3.089, 2.242], [-4.659, 4.988, 2.242], [1.553, 8.062, 2.242], [-1.553, 4.988, 2.242], [-1.553, 3.089, 2.242], [3.106, 2.501, 3.138], [-3.106, 5.576, 3.138], [0.0, 2.501, 3.138], [0.0, 0.602, 3.138], [0.0, 7.475, 3.138], [0.0, 5.576, 3.138], [-3.106, 2.501, 3.138], [3.106, 5.576, 3.138], [0.0, 0.014, 4.931], [0.0, 8.062, 4.931], [3.106, 4.988, 4.931], [3.106, 3.089, 4.931], [-3.106, 4.988, 4.931], [-3.106, 3.089, 4.931], [0.0, 4.988, 4.931], [0.0, 3.089, 4.931], [-1.551, 7.477, 5.831], [-1.554, 5.578, 5.819], [1.553, 2.501, 5.838], [-4.657, 5.574, 5.834], [1.554, 7.476, 5.837], [1.552, 5.576, 5.826], [-1.551, 2.5, 5.831], [4.662, 5.576, 5.823], [-1.552, 4.987, 7.605], [1.558, 4.99, 7.621], [4.674, 4.993, 7.62], [-4.65, 4.988, 7.635], [-1.542, 8.067, 7.624], [-1.541, 3.09, 7.624], [1.558, 3.087, 7.636], [1.565, 8.063, 7.635], [3.117, 5.589, 8.492], [-0.01, 5.581, 8.495], [-3.086, 5.572, 8.524], [-3.089, 7.473, 8.527], [3.124, 7.481, 8.535], [0.013, 0.6, 8.527], [0.003, 2.492, 8.54], [0.008, 7.484, 8.537], [-0.046, 4.976, 10.261], [3.16, 4.989, 10.273], [-3.066, 4.994, 10.324], [3.13, 3.116, 10.303], [0.004, 9.964, 10.342], [-3.064, 3.102, 10.346], [-0.01, 3.09, 10.347], [0.034, 8.08, 10.334], [1.538, 5.582, 11.04], [-4.612, 5.602, 11.148], [-1.527, 5.686, 11.19], [4.661, 5.575, 11.162], [1.59, 2.541, 11.248], [1.586, 7.487, 11.265], [-1.538, 2.442, 11.28], [-1.539, 7.616, 11.282], [1.429, 4.905, 12.296], [-1.539, 5.74, 12.691], [-4.561, 5.388, 12.64], [1.688, 3.544, 13.187], [4.542, 5.6, 13.284], [3.144, 7.399, 13.339], [0.21, 9.793, 13.454], [-3.234, 6.874, 13.492], [1.343, 8.16, 13.52], [-0.188, 4.416, 13.563], [-1.426, 2.742, 13.732], [3.267, 3.974, 13.822], [-1.065, 8.14, 13.741], [0.051, 6.447, 13.764], [0.507, 1.906, 13.8], [-2.711, 4.451, 13.836], [2.061, 5.774, 13.951], [-1.054, 1.569, 15.118], [-2.59, 7.799, 15.22], [0.464, 5.34, 15.266], [-4.205, 4.126, 15.273], [1.716, 3.605, 15.388], [-1.4, 6.12, 15.456], [-2.933, 2.418, 15.448], [0.141, 9.793, 15.488], [3.898, 4.91, 15.736], [-0.739, 3.657, 15.88], [0.798, 7.382, 15.854], [-3.832, 6.145, 15.918], [0.494, 1.938, 15.935], [-2.623, 4.484, 15.973], [-1.078, 8.194, 16.021], [2.03, 5.701, 16.037], [-2.252, 3.283, 17.288], [-5.369, 5.741, 17.281], [2.417, 4.497, 17.253], [-0.703, 6.989, 17.286], [-2.574, 7.789, 17.465], [0.524, 5.295, 17.458], [-4.138, 4.045, 17.441], [-1.034, 1.555, 17.364], [2.75, 6.592, 17.856], [-0.364, 9.072, 17.878], [1.18, 2.844, 17.825], [-1.92, 5.35, 17.891], [-3.805, 6.127, 18.022], [-0.697, 3.641, 18.012], [0.859, 7.368, 18.022], [3.966, 4.887, 17.983], [-3.436, 4.94, 19.315], [-0.326, 2.456, 19.274], [1.231, 6.188, 19.306], [4.331, 3.697, 19.294], [2.453, 4.484, 19.452], [-0.652, 6.974, 19.476], [-5.31, 5.733, 19.459], [-2.21, 3.246, 19.463], [1.549, 8.27, 19.885], [4.657, 5.781, 19.831], [0.006, 4.539, 19.889], [-3.101, 7.021, 19.876], [1.232, 2.844, 20.015], [-1.873, 5.324, 20.049], [-0.334, 9.052, 20.052], [2.788, 6.572, 20.038], [1.605, 1.661, 21.296], [-1.513, 4.135, 21.338], [0.031, 7.86, 21.344], [3.15, 5.376, 21.314], [1.275, 6.167, 21.484], [4.366, 3.678, 21.49], [-0.287, 2.433, 21.439], [-3.392, 4.928, 21.474], [-5.844, 4.96, 21.889], [-2.727, 2.484, 21.911], [-1.156, 6.218, 21.92], [1.92, 3.731, 21.9], [0.053, 4.525, 22.064], [-3.044, 7.019, 22.045], [4.708, 5.758, 22.037], [1.582, 8.231, 22.059]]}}], "notes_on_the_results": {"notes": ["the search could add or remove atoms at the chemical potentials given, as if from a reservoir, and the interface energy includes what that gained; had the two crystals been their only source, with pure elements left over, the same cells would give 1.91 J/m², or less if those elements reacted in turn"]}, "run_times": ["structure search with the learned potential PET-MAD, 6 runs (129 to 262 atoms): 677 to 1,279 s each on 16 vCPUs (AMD EPYC).", "r²SCAN relaxation in our DFT code, 3 runs (129 to 257 atoms): 187 to 332 s each on 16 vCPUs (AMD EPYC).", "r²SCAN single point in our DFT code (129 atoms): 364 s on 16 vCPUs (AMD EPYC).", "r²SCAN single point in our DFT code, 2 runs (253 to 257 atoms): 307 to 351 s each on 16 vCPUs (AMD EPYC)."]}